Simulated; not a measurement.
{"formula": "Rb3CeSm3S8", "space_group": "R-3m", "property": "effective masses", "method": {"name": "r²SCAN+rVV10 without spin–orbit coupling or phonons, as the bare bands' conductivity masses, averaged over each edge's carriers at 300 K", "program": "Our DFT code and BoltzTraP2 26.3.1"}, "notes": ["A carrier's mass is the harmonic mean over directions.", "The distance to the next band is the least at one k-point, among the states within 0.1 eV of the edge.", "A density-of-states mass gives the effective density of states at 300 K, and can lie under the conductivity mass where a band isn't parabolic.", "Real 4f levels, which are left out, can lie within the gap, and then take the place of a band edge.", "Spin–orbit coupling splits a degenerate valence top, and can make the holes' density-of-states mass lighter.", "Values are capped at 50 mₑ. A heavier mass is only rough, and the interpolation's noise can make it far too light.", "Coordinates of k are in the reciprocal axes of the conventional cell.", "The remaining notes are on the crystal's structure and ground state.", "Sm is calculated as trivalent, with its 4f electrons held in the core, so their moment and levels are left out. Its PAW file is pslibrary's, regenerated with an added f projector that was set by agreement with VASP.", "r²SCAN leaves the 4f electron of trivalent Ce at the Fermi level, which can make an insulator a metal. A partly filled 4f shell has several states in r²SCAN, and a calculation can end in one that is up to 0.1 eV per atom above the lowest. Sm's empty 4f level may really lie below the conduction band, and narrow the gap.", "The gap in r²SCAN+rVV10 is typically 20 to 30% too narrow, by our tests."], "caution": "Some of these results are doubtful; see the notes after them.", "structure": {"cell": {"a": 8.202, "c": 23.118}, "sites": [["Rb", "9d", 0.5, 0, 0.5], ["Ce", "3a", 0, 0, 0], ["Sm", "9e", 0.5, 0, 0], ["S", "6c", 0, 0, 0.268], ["S", "18h", 0.1628, 0.8372, 0.0636]], "relaxed_in": "r²SCAN+rVV10", "starting_structure": "a calculated one from the Alexandria database"}, "values": {"electron_mass_mₑ": "over 50", "electron_masses_by_direction_mₑ": {"in the ab plane": "over 50", "along c": "over 50"}, "electron_density_of_states_mass_mₑ": 30, "effective_density_of_conduction_states_at_300_K_per_cm3": 4.1e+21, "conduction_bottom_at": "zone-boundary point k = (0, 0.5, 1)", "distance_to_the_next_conduction_band_eV": 0.16, "hole_mass_mₑ": 1.4, "hole_masses_by_direction_mₑ": {"in the ab plane": 1.0, "along c": 6.0}, "hole_density_of_states_mass_mₑ": 3.1, "effective_density_of_valence_states_at_300_K_per_cm3": 1.4e+20, "valence_top_at": "Γ", "distance_to_the_next_valence_band_eV": 0.0}, "ground_state": {"method": "r²SCAN+rVV10", "program": "our DFT code", "energy_above_hull_meV_per_atom": 27, "magnetic_order_without_the_4f_moments_of_Sm": "none"}, "notes_on_the_results": {"notes": ["The conduction band comes within 0.02 eV of its bottom at Γ too.", "Electrons, whose edge lies at the zone-boundary point k = (0, 0.5, 1): 2200 mₑ in the ab plane and 5700 along c, with a harmonic mean of 2800. Their band comes within 0.02 eV of that edge at Γ, where the gap counts as direct. Their density-of-states mass, with all bands and valleys, is 29.7 mₑ. At the edge's own wavevector, the next band lies 0.16 eV higher. Among the states within 0.1 eV of the edge, that vertical distance is no smaller.", "Two bands meet at the valence top, to within 5 meV.", "HSE06 puts the conduction bottom at zone-boundary point k = (0, 0, 1.5), so the electrons' masses may differ from these.", "The gap of these bands, 1.46 eV, is well under HSE06's, 2.53, so their edges may be other states than the real ones, or have other shapes.", "The conduction band may be cerium's 4f, which r²SCAN misplaces.", "The remaining notes are on the crystal's structure and ground state.", "Its Ce comes out tetravalent, with no moment, which is doubtful in a compound without N, O, F or Cl: in our tests Ce was trivalent in all 30 such compounds that had a gap and a measured structure, though most of their formulas ask for that. So the real crystal, if it exists, may have moments on Ce, and then a narrower gap or none, whatever the method's usual error."], "on_the_method": {"known_error": "We have no test on bands as narrow as its electrons', whose masses depend strongly on the functional, and whose real carriers often hop as small polarons."}}, "run_times": {"this_property": ["Our DFT code, r²SCAN+rVV10 single point with band energies, 6 runs (15 atoms, 25 k-points): from 6 s (bands at 41 k-points) to 35 s (bands at 320 k-points) on 16 vCPUs, summing to 2.1 min.", "Our DFT code, r²SCAN+rVV10 single point with band energies (15 atoms, 25 k-points, bands at 1 k-point): 15 s on 4 vCPUs (Intel Xeon).", "BoltzTraP2, band interpolation and Boltzmann transport (15 atoms, 13 bands, 406 irreducible k-points): 12 s on 4 vCPUs (Intel Xeon).", "Together these used 35 vCPU-minutes."]}}